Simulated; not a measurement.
{"what": "the N 1s, Hf 4f, Al 2p and O 1s XPS lines at a defect", "defect": "N in place of O", "place": "1.6 Å from the electrode's outer plane at interface 1", "stack": "amorphous HfO₂ between Ti₃AlC(001) electrodes", "series": ["XPS lines: Impurities in place of O at interface 1, in a stack of amorphous HfO₂ between Ti₃AlC(001) electrodes, by the element", "XPS lines: N in place of O at the interface, for amorphous HfO₂ between electrodes, by the electrode"], "model": "The clean cell has 285 atoms and an area of 139 Å², with sides of 11.8 and 11.8 Å. It repeats the electrode and the oxide with no vacuum, so it's a shorted capacitor with two interfaces, whose outer planes of metal are 18.5 Å apart. The electrode is 5 atomic planes of cubic antiperovskite Ti₃AlC(001), ending in its planes of Ti and Al, as a stand-in for TiAlC. It has r²SCAN's lattice. The oxide has its exact formula, with no further oxygen for the electrode. So thin a glass lies partly in layers along the electrodes. The learned potential PET-MAD melted the oxide and cooled it over 19 ps to its bulk's density, with springs that kept the electrode whole and the layers from mixing. r²SCAN took the lowest of 3 such stacks, tried 14 local disturbances on it (none of the last round lowered it by over 0.06 eV), and relaxed its atoms and period. It is one model, and a real interface has many structures. A barrier comes from a straight line through the oxide's inner potentials, extended towards the metal, though in a glass they can bend. ", "method": "XPS binding energies by ΔSCF in VASP 6.6.1, with plane waves to 420 eV and PAW potentials, in the meta-GGA r²SCAN, the meta-GGA LAK and the GGA PBEsol, each self-consistent. A binding energy is the total energy with one core electron taken from one atom, less the ground state's, with the atoms held. The valence electrons relax about the hole. The hole is spherical and has no spin, and the other core electrons are frozen, so there are no multiplets, spin–orbit splittings, satellites or widths. The structures were relaxed beforehand in our DFT code's r²SCAN. The runs have the one k-point (¼, ¼, 0), 0.2 eV of Gaussian smearing and no spin. The electron goes to the Fermi level, so the cell stays neutral. The hole's periodic images are removed by this study's own model of a Gaussian charge between grounded plates, with the oxide's calculated optical permittivity. The metal's electrons screen the hole, partly on its own atom, whose gain is counted in the bands within about 1 eV of the Fermi level. Holes are made only in the metal and within about 5.5 Å of it, since in so small a cell a further one and its images can pull the oxide's conduction band down to the Fermi level. The defect has the lowest form that a search found near its site, from starts that were built by rule or proposed by learned potentials. It's named as it was built, and its bonds show what it became. Only a few of the added and near atoms have a hole. Most near ones were picked for a bond to an added atom or for the largest change of their potential in our DFT code, so they aren't typical. The Fermi level sets its charge. Its own images are removed by that model too, with the static permittivity and a charge that is fitted to the far atoms' levels. The PAW files are Al_GW, C, Hf_sv_GW, N, O and Ti_sv. Where mixing didn't settle, a run went on by direct minimisation, and any error from FEXCP is that first try's.", "known_errors": "Against measurements, this study's HSE06 values (r²SCAN's at metals) were off on average by 0.32 eV (28.4%) in 55 shifts of atoms at interfaces or defects (with the right sign in 50 of the 51 of 0.3 eV or more), 0.33 eV (12.1%) in 16 shifts between layers (with the right sign in 16 of the 16 of 0.3 eV or more) and 0.42 eV (42% of a typical shift of 1 eV) in 38 lines counted from another element's or from a metal's Fermi level. Our marks are 25% with nine right signs in ten for each of the first two groups, and 0.5 eV for the third. By those, the first misses. Without GeO₂'s values, whose miss led us to change Ge's PAW file, the first group was 0.29 eV (26.6%) off, and the first misses. 49 more measured values have no calculated one. A measured peak's assignment to a bonding is itself often inferred, and some were measured on another shell, as Ga's and Ge's 3d. Of the shifts in the first two groups, O's 12 were 0.50 eV (32.1%) off. As a test of the frozen core, HSE06's shifts between gas molecules were set against all-electron ΔSCF in PySCF: N 1s was, on average over 5 shifts, 0.07 eV (2%) off; Hf 4f was, on average over 3 shifts, 0.29 eV (21%) too large; Al 2p was, on average over 2 shifts, 0.15 eV (12%) off; O 1s was, on average over 15 shifts, 0.02 eV (1%) off. The oxide's binding energies include this model's interface dipole, and are probably too high: against 18 measurements, such stacks' barriers for electrons in our DFT code's HSE06 were 0.8 eV off on average (25%) with oxidised interfaces and 1.3 eV (42%) with stoichiometric ones, mostly too low. In r²SCAN, in two stacks on Ru, a 4 × 4 mesh of k-points lowered the metal's line by 0.12 to 0.13 eV, which can be most of a metal atom's shift, and six of the oxide's by up to 0.06 eV (6% of a shift of 1 eV). In four stacks, twice the area moved eight of the oxide's lines by −0.07 to +0.12 eV. It raised most those whose hole draws part of an electron into the oxide, as happens where the barrier is low. ", "notes": ["No value is given where the hole and its periodic images pull an empty level of the oxide down to the Fermi level, and so draw electrons from the metal, which sudden photoemission need not do. That is so in r²SCAN, LAK and PBEsol for Hf241 in the clean stack and Hf200 in the clean stack.", "A hole within 3.5 Å of the metal can take much of an electron from it. Its value is then that of this well-screened state, which lies up to about 1 eV under the poorly screened one, may hold only part of the line's intensity, and doesn't count in a mean line. That is so in r²SCAN, LAK and PBEsol for Hf143 in the clean stack and Hf154 in the clean stack.", "With spin, our DFT code's r²SCAN gives some of the clean stack's atoms moments of up to 0.6 μB, which these runs lack."], "conventions": "A shift is positive where the binding energy is higher, and counts from a layer's mean line in the clean stack: Hf 4f and O 1s from that of the amorphous HfO₂ and Al 2p from that of the electrode. A mean line is that of the layer's regular inner atoms, with their mean initial state and the mean screening of up to three of them. In the oxide they are those 3 to 5.5 Å from the metal, which screens them more than it would a thick film, and so unevenly that this zero is uncertain by a few tenths of an eV. A shift's initial-state part is that of the core's Kohn–Sham level in the ground state, and its final-state part is the rest, which comes from how the hole is screened. Each binding energy is calculated as a difference from the same line in a gas, and put on an absolute scale by the measured N 1s at 405.56 eV in NH₃ (as given in Huang, J. Chem. Theory Comput., 20, 7990, 2024), Al 2p at 79.33 eV in Al(C₅H₇O₂)₃ (as given in Schaaf, Lawrence Berkeley Laboratory preprint LBL-4176, 1975, on an old scale that is probably about 0.2 eV low) and O 1s at 539.9 eV in H₂O (as given in Huang, J. Chem. Theory Comput., 20, 7990, 2024). A shift uses no measured value. Bader charges are our DFT code's, in r²SCAN, without the hole. Atoms keep their numbers in the clean stack. A depth counts from the plane that divides two layers, which an interface's own atoms can lie on either side of. Added atoms follow the last. A change is an atom's binding energy with the defect, less its own in the clean stack. Places in Å count from the defect's centre, with z across the layers.", "mean_lines_of_the_clean_stack": [{"line": "Al 2p", "layer": "electrode", "inner_atoms": 8, "of_which_a_hole_counts_in_the_mean": 1, "shift_eV": "the zero", "Al 2p binding energy from the Fermi level, eV": {"r²SCAN": 72.15, "LAK": 72.19, "PBEsol": 72.46}, "standard_deviation_of_their_initial_state_shifts_in_PBEsol_eV": 0.05}, {"line": "Hf 4f", "layer": "amorphous HfO₂", "inner_atoms": 19, "of_which_a_hole_counts_in_the_mean": 0, "shift_eV": "the zero", "standard_deviation_of_their_initial_state_shifts_in_PBEsol_eV": 0.31}, {"line": "O 1s", "layer": "amorphous HfO₂", "inner_atoms": 40, "of_which_a_hole_counts_in_the_mean": 3, "shift_eV": "the zero", "O 1s binding energy from the Fermi level, eV": {"r²SCAN": 531.42, "LAK": 531.39, "PBEsol": 531.46}, "standard_deviation_of_their_initial_state_shifts_in_PBEsol_eV": 0.31, "part of the line that is screening by the other layers, in the continuum model, eV": -0.3}], "the_same_atoms_in_the_clean_stack": [{"atom": "Hf154", "place": "2.8 Å into the amorphous HfO₂ from the electrode's outer plane at interface 1", "bonds_angstrom": {"O259": 2.04, "O237": 2.074, "O185": 2.08, "O208": 2.082, "O140": 2.157, "O112": 2.259}, "bader_charge": 2.69, "Hf 4f binding energy from the Fermi level, less that of gaseous HfF₄ from the vacuum, eV": {"r²SCAN": -8.24, "LAK": -8.09, "PBEsol": -8.27}, "its_gain_of_electrons_with_the_hole_in_r²SCAN": 0.61}, {"atom": "Al85", "place": "in the electrode's outer plane at interface 1", "bonds_angstrom": {"O237": 1.826, "Ti65": 2.757, "Ti63": 2.806, "Ti77": 2.835, "Ti68": 2.881, "Ti81": 3.083, "Ti84": 3.114, "Ti86": 3.123, "Ti88": 3.189}, "bader_charge": -0.21, "Al 2p shift, eV": {"r²SCAN": 0.71, "LAK": 0.68, "PBEsol": 0.67}, "parts_of_PBEsol's_shift_eV": {"initial_state": 0.59, "final_state": 0.08}, "Al 2p binding energy from the Fermi level, eV": {"r²SCAN": 72.86, "LAK": 72.87, "PBEsol": 73.13}}, {"atom": "O259", "place": "4.5 Å into the amorphous HfO₂ from the electrode's outer plane at interface 1", "bonds_angstrom": {"Hf206": 2.032, "Hf154": 2.04, "Hf111": 2.219, "Hf228": 2.801}, "bader_charge": -1.34, "O 1s shift, eV": {"r²SCAN": -0.37, "LAK": -0.39, "PBEsol": -0.35}, "parts_of_PBEsol's_shift_eV": {"initial_state": -0.44, "final_state": 0.09}, "O 1s binding energy from the Fermi level, eV": {"r²SCAN": 531.05, "LAK": 531.0, "PBEsol": 531.11}, "its_gain_of_electrons_with_the_hole_in_r²SCAN": 0.0}], "with_the_defect": [{"place": "1.6 Å into the amorphous HfO₂ from the electrode's outer plane at interface 1", "new_bonds_angstrom": {"Al85–N286": 1.84, "Ti86–N286": 2.44, "Hf137–N286": 2.1, "Hf154–N286": 2.04}, "atoms_with_a_hole": [{"atom": "N286", "which": "added", "place": "1.6 Å into the amorphous HfO₂ from the electrode's outer plane at interface 1", "bonds_angstrom": {"Al85": 1.843, "Hf154": 2.041, "Hf137": 2.096, "Ti86": 2.442}, "bader_charge": -1.97, "N 1s binding energy from the Fermi level, eV": {"r²SCAN": 396.17, "LAK": 396.03, "PBEsol": 396.43}, "its_gain_of_electrons_with_the_hole_in_r²SCAN": -0.02}, {"atom": "Hf154", "which": "bonded to the added N", "place": "2.8 Å into the amorphous HfO₂ from the electrode's outer plane at interface 1", "bonds_angstrom": {"N286": 2.041, "O259": 2.065, "O208": 2.086, "O185": 2.107, "O140": 2.146, "O112": 2.392}, "bader_charge": 2.62, "Hf 4f binding energy from the Fermi level, less that of gaseous HfF₄ from the vacuum, eV": {"r²SCAN": -8.67, "LAK": -8.53, "PBEsol": -8.69}, "its_gain_of_electrons_with_the_hole_in_r²SCAN": 0.36, "change_eV": {"r²SCAN": -0.43, "LAK": -0.44, "PBEsol": -0.42}, "parts_of_PBEsol's_change_eV": {"initial_state": -0.52, "final_state": 0.1}}, {"atom": "Al85", "which": "bonded to the added N", "place": "in the electrode's outer plane at interface 1", "bonds_angstrom": {"N286": 1.843, "Ti63": 2.786, "Ti65": 2.788, "Ti77": 2.844, "Ti68": 2.852, "Ti81": 3.037, "Ti84": 3.115, "Ti88": 3.174}, "bader_charge": -0.04, "Al 2p shift, eV": {"r²SCAN": 0.3, "LAK": 0.23, "PBEsol": 0.28}, "parts_of_PBEsol's_shift_eV": {"initial_state": 0.18, "final_state": 0.1}, "Al 2p binding energy from the Fermi level, eV": {"r²SCAN": 72.45, "LAK": 72.42, "PBEsol": 72.73}, "change_eV": {"r²SCAN": -0.41, "LAK": -0.45, "PBEsol": -0.39}, "parts_of_PBEsol's_change_eV": {"initial_state": -0.41, "final_state": 0.02}}, {"atom": "O259", "which": "3.4 Å from the defect's centre", "place": "4.5 Å into the amorphous HfO₂ from the electrode's outer plane at interface 1", "bonds_angstrom": {"Hf206": 2.034, "Hf154": 2.065, "Hf111": 2.193, "Hf228": 2.806}, "bader_charge": -1.34, "O 1s shift, eV": {"r²SCAN": -0.49, "LAK": -0.52, "PBEsol": -0.45}, "parts_of_PBEsol's_shift_eV": {"initial_state": -0.55, "final_state": 0.1}, "O 1s binding energy from the Fermi level, eV": {"r²SCAN": 530.93, "LAK": 530.88, "PBEsol": 531.01}, "its_gain_of_electrons_with_the_hole_in_r²SCAN": 0.0, "change_eV": {"r²SCAN": -0.12, "LAK": -0.13, "PBEsol": -0.1}, "parts_of_PBEsol's_change_eV": {"initial_state": -0.11, "final_state": 0.01}}], "near_atoms_angstrom": {"N286": [0.0, 0.0, 0.0], "Al85": [0.89, -0.08, -1.61], "Hf154": [-0.56, 1.59, 1.15], "Hf137": [-0.61, -1.61, 1.2], "Ti86": [-1.99, -0.19, -1.4], "O208": [-1.18, 0.01, 2.36], "O218": [-2.42, -1.18, 0.35], "O201": [1.58, -1.06, 2.2], "O140": [-2.42, 1.78, 0.11], "O185": [0.81, 3.04, 0.46], "O179": [0.89, -3.09, 0.42], "O259": [0.62, 1.66, 2.85], "Ti84": [0.92, 3.04, -1.53], "Hf170": [2.79, -2.19, 0.95], "Al91": [-2.06, 2.67, -1.61], "O145": [3.7, -0.37, 0.42], "Ti88": [0.93, -3.25, -1.62]}, "PBEsol's initial-state changes of the near atoms' lines, with no hole, eV": {"Al85 2p": -0.41, "Hf154 4f": -0.52, "Hf137 4f": -0.44, "Ti86 2p": 0.21, "O208 1s": -0.06, "O218 1s": -0.08, "O201 1s": -0.05, "O140 1s": -0.04, "O185 1s": -0.1, "O179 1s": -0.07, "O259 1s": -0.11, "Ti84 2p": 0.02, "Hf170 4f": -0.02, "Al91 2p": -0.02, "O145 1s": -0.02, "Ti88 2p": 0.0}}], "agreement_of_the_functionals_on_the_changes": {"margin": 0.1, "all methods": {"on_each_atom's_sign": {"agree": 2, "disagree": 0, "too_close_to_tell": 1}, "on_each_pair's_order": {"agree": 2, "disagree": 0, "too_close_to_tell": 1}}, "LAK against r²SCAN": {"on_each_atom's_sign": {"agree": 3, "disagree": 0}, "on_each_pair's_order": {"agree": 2, "disagree": 0, "too_close_to_tell": 1}, "mean_difference": -0.02, "mean_absolute_difference_as_percent_of_the_mean_size": 6.3, "mean_absolute_difference_in_changes_between_atoms_as_percent_of_their_mean_size": 9.7}, "PBEsol against r²SCAN": {"on_each_atom's_sign": {"agree": 2, "disagree": 0, "too_close_to_tell": 1}, "on_each_pair's_order": {"agree": 2, "disagree": 0, "too_close_to_tell": 1}, "mean_difference": 0.0167, "mean_absolute_difference_as_percent_of_the_mean_size": 5.2, "mean_absolute_difference_in_changes_between_atoms_as_percent_of_their_mean_size": 3.2}}, "median minutes for one hole on 32 CPUs, with each functional starting from the last one's orbitals": {"PBEsol": 24.8, "r²SCAN": 15.6, "LAK": 19.1}, "run_times": ["single points of the ground state in VASP, in PBEsol, then r²SCAN, then LAK, 2 runs (285 atoms): 2,335 to 4,732 s each on 32 vCPUs (AMD EPYC).", "single points with a core hole in VASP, in PBEsol, then r²SCAN, then LAK, 14 runs (285 atoms): 1,842 to 8,550 s each on 32 vCPUs (AMD EPYC, Intel Xeon)."]}